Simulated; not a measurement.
{"formula": "KNaNdNbO5", "space_group": "P4/nmm", "property": "infrared spectrum", "method": {"name": "r²SCAN, from the harmonic vibrations at Γ and the Born charges", "program": "our DFT code", "known_error": "In our tests of r²SCAN on 200 measured infrared and Raman lines of 41 crystals, half of the frequencies were within 1.6% and nine in ten within 7%, soft ones worst, but no intensity was compared with a measurement; none of those tests used our PAW files with 4f in the core."}, "notes": ["By symmetry, the optical modes are 5A1g + 3B1g + 2B2g + 8Eg, seen in Raman spectra alone; 6A2u + 7Eu, seen in infrared spectra alone; and A1u + A2g + 2B1u + B2u, seen in neither.", "Only a few kinds of bond are examined in naming a mode's motion, so it may also stretch others.", "The lines are at their harmonic, transverse frequencies. Stability away from Γ wasn't calculated. Intensities are areas, averaged over directions and for a mole of the formula as it's written. A relative one has the largest as 100, and is null where symmetry forbids the line. Brackets give the direction of the field that is absorbed. Only the main shares of the kinetic energy are given.", "The remaining notes are on the crystal's structure and ground state.", "Nd is calculated as trivalent, with its 4f electrons held in the core, so their moment and levels are left out. Its PAW file is pslibrary's, regenerated with an added f projector that was set by agreement with VASP.", "The gap in r²SCAN is usually too narrow, but the 4f levels that are left out, above all Pr's and Tb's, can really lie inside a wide gap, and make the real one narrower still."], "caution": "Some of these results are doubtful; see the notes after them.", "structure": {"origin_choice": 2, "cell": {"a": 5.736, "c": 8.247}, "sites": [["K", "2a", 0.75, 0.25, 0], ["Na", "2c", 0.25, 0.25, 0.2413], ["Nd", "2b", 0.75, 0.25, 0.5], ["Nb", "2c", 0.25, 0.25, 0.7439], ["O", "2c", 0.25, 0.25, 0.9667], ["O", "8j", 0.0199, 0.0199, 0.6725]], "relaxed_in": "r²SCAN", "starting_structure": "a calculated one from the Materials Project"}, "values": {"infrared_active_lines": 13, "strongest_line_cm-1": 362, "its_intensity_km_per_mol": 1752, "total_intensity_km_per_mol": 5963, "highest_polar_longitudinal_frequency_cm-1": 850, "lines": [{"frequency_cm-1": 66, "symmetry": "B1g", "relative_intensity": null, "raman_active": true, "kinetic_energy": "K 90%"}, {"frequency_cm-1": 78, "symmetry": "A2u (∥ c)", "relative_intensity": 7, "raman_active": false, "kinetic_energy": "K 87%"}, {"frequency_cm-1": 95, "symmetry": "Eg", "relative_intensity": null, "raman_active": true, "kinetic_energy": "Nb 36%, Nd 28%, K 24%"}, {"frequency_cm-1": 102, "symmetry": "Eu (⊥ c)", "relative_intensity": 0, "raman_active": false, "kinetic_energy": "K 77%, Nd 19%"}, {"frequency_cm-1": 118, "symmetry": "B1g", "relative_intensity": null, "raman_active": true, "kinetic_energy": "Nd 90%"}, {"frequency_cm-1": 126, "symmetry": "Eg", "relative_intensity": null, "raman_active": true, "kinetic_energy": "K 68%"}, {"frequency_cm-1": 149, "symmetry": "Eg", "relative_intensity": null, "raman_active": true, "kinetic_energy": "Nd 50%, Na 18%, O 18%"}, {"frequency_cm-1": 156, "symmetry": "Eu (⊥ c)", "relative_intensity": 31, "raman_active": false, "kinetic_energy": "O 42%, Nd 28%, Nb 18%"}, {"frequency_cm-1": 156, "symmetry": "A2g", "relative_intensity": null, "raman_active": false, "kinetic_energy": "O 100%", "motion": "turns NbO₅ groups"}, {"frequency_cm-1": 163, "symmetry": "B1u", "relative_intensity": null, "raman_active": false, "kinetic_energy": "O 100%", "motion": "bends NbO₅ groups"}, {"frequency_cm-1": 178, "symmetry": "Eu (⊥ c)", "relative_intensity": 0, "raman_active": false, "kinetic_energy": "O 66%", "motion": "turns NbO₅ groups"}, {"frequency_cm-1": 188, "symmetry": "A1g", "relative_intensity": null, "raman_active": true, "kinetic_energy": "Nb 64%, Na 20%, O 17%", "motion": "shifts NbO₅ groups"}, {"frequency_cm-1": 192, "symmetry": "Eg", "relative_intensity": null, "raman_active": true, "kinetic_energy": "O 78%", "motion": "turns NbO₅ groups"}, {"frequency_cm-1": 206, "symmetry": "A2u (∥ c)", "relative_intensity": 4, "raman_active": false, "kinetic_energy": "Nd 55%, Nb 26%"}, {"frequency_cm-1": 240, "symmetry": "A1g", "relative_intensity": null, "raman_active": true, "kinetic_energy": "Na 77%"}, {"frequency_cm-1": 246, "symmetry": "A2u (∥ c)", "relative_intensity": 8, "raman_active": false, "kinetic_energy": "Na 84%"}, {"frequency_cm-1": 250, "symmetry": "A1u", "relative_intensity": null, "raman_active": false, "kinetic_energy": "O 100%", "motion": "turns NbO₅ groups"}, {"frequency_cm-1": 250, "symmetry": "Eu (⊥ c)", "relative_intensity": 17, "raman_active": false, "kinetic_energy": "Na 76%"}, {"frequency_cm-1": 269, "symmetry": "Eg", "relative_intensity": null, "raman_active": true, "kinetic_energy": "Na 61%, O 28%"}, {"frequency_cm-1": 271, "symmetry": "B2g", "relative_intensity": null, "raman_active": true, "kinetic_energy": "O 100%", "motion": "bends NbO₅ groups"}, {"frequency_cm-1": 286, "symmetry": "Eu (⊥ c)", "relative_intensity": 11, "raman_active": false, "kinetic_energy": "O 97%", "motion": "bends NbO₅ groups"}, {"frequency_cm-1": 351, "symmetry": "Eg", "relative_intensity": null, "raman_active": true, "kinetic_energy": "O 97%", "motion": "bends NbO₅ groups"}, {"frequency_cm-1": 362, "symmetry": "Eu (⊥ c)", "relative_intensity": 100, "raman_active": false, "kinetic_energy": "O 69%, Nb 30%", "motion": "bends NbO₅ groups"}, {"frequency_cm-1": 398, "symmetry": "Eg", "relative_intensity": null, "raman_active": true, "kinetic_energy": "O 75%, Nb 22%", "motion": "bends NbO₅ groups"}, {"frequency_cm-1": 400, "symmetry": "A2u (∥ c)", "relative_intensity": 21, "raman_active": false, "kinetic_energy": "O 75%, Nb 18%", "motion": "bends NbO₅ groups"}, {"frequency_cm-1": 433, "symmetry": "A1g", "relative_intensity": null, "raman_active": true, "kinetic_energy": "O 94%", "motion": "bends NbO₅ groups"}, {"frequency_cm-1": 481, "symmetry": "B1g", "relative_intensity": null, "raman_active": true, "kinetic_energy": "O 100%", "motion": "bends NbO₅ groups"}, {"frequency_cm-1": 492, "symmetry": "B1u", "relative_intensity": null, "raman_active": false, "kinetic_energy": "O 100%", "motion": "stretches Nb–O antisymmetrically"}, {"frequency_cm-1": 531, "symmetry": "B2g", "relative_intensity": null, "raman_active": true, "kinetic_energy": "O 100%", "motion": "stretches Nb–O antisymmetrically"}, {"frequency_cm-1": 551, "symmetry": "B2u", "relative_intensity": null, "raman_active": false, "kinetic_energy": "O 100%", "motion": "bends NbO₅ groups"}, {"frequency_cm-1": 579, "symmetry": "Eu (⊥ c)", "relative_intensity": 90, "raman_active": false, "kinetic_energy": "O 88%", "motion": "stretches Nb–O antisymmetrically"}, {"frequency_cm-1": 591, "symmetry": "Eg", "relative_intensity": null, "raman_active": true, "kinetic_energy": "O 85%", "motion": "stretches Nb–O antisymmetrically"}, {"frequency_cm-1": 715, "symmetry": "A2u (∥ c)", "relative_intensity": 31, "raman_active": false, "kinetic_energy": "O 89%", "motion": "stretches Nb–O"}, {"frequency_cm-1": 735, "symmetry": "A1g", "relative_intensity": null, "raman_active": true, "kinetic_energy": "O 90%", "motion": "stretches Nb–O"}, {"frequency_cm-1": 809, "symmetry": "A1g", "relative_intensity": null, "raman_active": true, "kinetic_energy": "O 90%", "motion": "stretches Nb–O"}, {"frequency_cm-1": 809, "symmetry": "A2u (∥ c)", "relative_intensity": 19, "raman_active": false, "kinetic_energy": "O 93%", "motion": "stretches Nb–O"}]}, "ground_state": {"method": "r²SCAN", "program": "our DFT code", "energy_above_hull_meV_per_atom": 0, "magnetic_order_without_4f_moments": "none"}, "notes_on_the_results": {"notes": ["The second strongest line, at 579 cm⁻¹, is 90% as strong as the strongest, so a small error could make them change places.", "The Born charges, as means over directions and each element's atoms, are 1.22 for K, 1.21 for Na, 3.84 for Nd, 4.33 for Nb and −2.12 for O. A line's dipole needn't follow from the mean Born charges, since their principal values run from −3.26 to −1.10 for O."]}, "run_times": {"this_property": ["Our DFT code, r²SCAN DFPT Γ-point phonons, permittivity and Born charges with their ground state (18 atoms, 36 k-points): 3.6 min on 16 vCPUs (AMD EPYC)."]}}